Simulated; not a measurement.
{"formula": "KPu2F11", "space_group": "Ibam", "property": "relaxed structure and formation energy", "method": {"name": "r²SCAN+U (U = 1 eV on Pu)", "program": "dft", "known_error": "On 18 oxides and halides of Np and Pu in our tests, each left out of the fit of its elements' energies, it missed measured formation enthalpies by 0.04 eV per atom on average, but, partly against estimated enthalpies, it put some halides 0.05 to 0.27 too low."}, "notes": ["A learned potential took the relaxation's first steps, and DFT finished it. No distortion of lower symmetry was looked for, except any that an order of spins or orbitals brings, so the crystal may be unstable against one.", "The values with spin–orbit coupling rest on a further run, with no atom moved and the spins started along c. All the others leave it out.", "The hull is built from a list of measured and predicted phases of these elements, in the same method. Most of those were relaxed by a learned potential and then loosely by DFT, which in a few left the potential's cell as it was.", "The energies of the metals with a U, and of O₂, F₂ and Cl₂, each have a shift that is fitted to measured formation enthalpies.", "The density takes Pu's mass number as 244.", "A label such as F1 counts that element's sites, in the structure's order.", "The formation energy is relative to bcc K, Pu's fitted energy and F₂'s fitted energy.", "Our list of phases has no other structure of this formula, so none was compared.", "The moments on plutonium are the spins alone, without the orbital moment, which opposes the spin and is usually as large or larger. The real moments on plutonium, and their order, may be quite different, or they may vanish.", "Plutonium has no stable isotope, so this crystal is radioactive.", "The formation energy isn't corrected for spin–orbit coupling.", "In our tests on NpO₂ and PuO₂, the gap in r²SCAN+U was 0.9 to 1.4 eV too narrow (against the measured gaps in McCleskey et al., J. Appl. Phys. 113, 013515, 2013).", "r²SCAN+U can choose the wrong magnetic order, or give one to a crystal that really has none."], "caution": "Some of these results are doubtful; see the notes after them.", "values": {"formation_energy_eV_per_atom": -3.33, "energy_above_hull_meV_per_atom": 0, "band_gap_eV": 2.27, "gap_is_direct": true, "least_direct_gap_eV": 2.27, "density_g_per_cm3": 4.45, "volume_Å3_per_atom": 19.64, "magnetic_order": "antiferromagnetic", "kind_of_order_is_decided_in_this_method": true, "net_moment_μB_per_formula_unit": 0.0, "band_gap_with_spin_orbit_eV": 2.21, "dimensions_of_bonding": 3, "is_polar": false, "nearest_neighbours_Å": {"Pu–F": 2.03, "K–F": 2.73}, "neighbours": {"K": "8 F at 2.73 Å", "Pu": "6 F (1 at 2.03, 4 at 2.04 and 1 at 2.23 Å) [PuF₆ octahedron]", "F1": "2 Pu at 2.23 Å (180° apart)", "F2": "1 Pu at 2.03 Å", "F3": "1 Pu at 2.04 Å and 1 K at 2.73 Å", "F4": "1 Pu at 2.04 Å and 1 K at 2.73 Å"}, "lowest_mixture_of_other_formulas": [{"formula": "KPuF6", "space_group": "R-3m", "share_of_atoms": 0.519, "formation_energy_eV_per_atom": -3.342, "structure_is_from": "OQMD"}, {"formula": "PuF6", "space_group": "Pnma", "share_of_atoms": 0.273, "formation_energy_eV_per_atom": -2.895, "structure_is_by_analogy": true}, {"formula": "KPu6F25", "space_group": "R-3m", "share_of_atoms": 0.208, "formation_energy_eV_per_atom": -3.874, "structure_is_by_analogy": true}], "energy_above_that_mixture_meV_per_atom": 0}, "structure": {"cell": {"a": 9.658, "b": 9.756, "c": 11.67}, "sites": [["K", "4a", 0, 0, 0.25], ["Pu", "8j", 0.1617, 0.3371, 0], ["F", "4d", 0.5, 0, 0], ["F", "8j", 0.1882, 0.691, 0], ["F", "16k", 0.0617, 0.2284, 0.1244], ["F", "16k", 0.23, 0.0616, 0.3761]], "relaxed_in": "r²SCAN+U (U = 1 eV on Pu)", "before_relaxation": {"source": "a calculated one from the Alexandria database", "space_group": "Ibam", "cell": {"a": 9.701, "b": 10.06, "c": 11.667}, "sites": [["K", "4a", 0, 0, 0.25], ["Pu", "8j", 0.1582, 0.338, 0], ["F", "4d", 0.5, 0, 0], ["F", "8j", 0.1921, 0.6952, 0], ["F", "16k", 0.0594, 0.2316, 0.1251], ["F", "16k", 0.2337, 0.0628, 0.3757]]}}, "notes_on_the_results": {"notes": ["Through its 6 F, Pu shares a corner with 1 Pu (Pu–F–Pu 180°). That count leaves out K.", "The relaxed crystal is itself among the listed phases, one from Alexandria.", "Occupations of the f shells' natural orbitals, out of 1 for each spin, with U = 1 eV on Pu: Pu, majority 0.98 × 3, 0.28 × 2, 0.21, 0.00 and minority 0.20 × 2, 0.16, 0.08, 0.07 × 2, 0.00. These 5f orbitals are found without spin–orbit coupling, which would mix them, so the real states are combinations of them.", "The electrons with a U may settle in several states, and this is the lowest that a search found in this cell. An order of f orbitals can distort a crystal far more here than it really does.", "The band gap is direct, at the zone-boundary point k = (0, 0, 1). Here k is in the reciprocal axes of the conventional cell."]}, "run_times": {"relaxation_and_ground_state": ["The learned potential PET-OMat, first guess at the structure, which DFT may not use (28 atoms): 9 s on 4 vCPUs (Intel Xeon).", "r²SCAN+U single point, 7 runs (28 atoms): from 45 s (16 k-points, light settings) to 4.4 min (16 k-points, spin-polarised) on 4 vCPUs (Intel Xeon), summing to 11 min.", "r²SCAN+U single point, 8 runs (spin-polarised): from 14 s (28 atoms, 16 k-points, light settings) to 2.0 min (28 atoms, 72 k-points) on 16 vCPUs, summing to 7.8 min.", "r²SCAN+U search for the lowest filling of the orbitals, 2 runs (28 atoms, 2×2×2 k-mesh, spin-polarised, light settings): 47 s to 16 min each on 4 vCPUs (Intel Xeon).", "r²SCAN+U relaxation, 5 runs (28 atoms, spin-polarised): from 50 s (16 k-points, 2 steps) to 4.6 min (16 k-points, 30 steps) on 16 vCPUs, summing to 13 min.", "r²SCAN+U relaxation, stopped by an error (28 atoms, 16 k-points, spin-polarised, 30 steps): 19 min on 16 vCPUs (Intel Xeon).", "r²SCAN+U single point with band energies, 3 runs (28 atoms, spin-polarised): from 44 s (16 k-points, bands at 7 k-points) to 3.0 min (72 k-points, bands at 43 k-points) on 16 vCPUs (Intel Xeon), summing to 5.8 min.", "r²SCAN+U+SOC single point with band energies (28 atoms, 16 k-points, bands at 7 k-points): 2.5 min on 16 vCPUs (AMD EPYC).", "Together these used 15 vCPU-hours."]}}